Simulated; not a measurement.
{"material": "amorphous Ge₃₅As₃₃Se₃₂", "nominal_atomic_percent": {"As": 33.0, "Ge": 35.0, "Se": 32.0}, "how_its_cells_were_made": "A learned potential (a NEP) cooled 6 melts of about 100 atoms (starting temperature 1200 K) at 0.7 K/ps, under 0.3 GPa, and another, PET-MAD, annealed them. VASP, in r²SCAN+rVV10 without spin, then relaxed each glass's atoms and volume at 0 K. The melts were cooled under a load, which was chosen to bring six trial glasses near their measured densities. So fast a quench leaves more disorder than a real glass has, and the composition may really crystallise or unmix.", "cell": "Number 1 of 6. One cell's values scatter about the glass's.", "atoms_in_the_cell": {"As": 32, "Ge": 34, "Se": 31}, "structure": {"method": "A learned potential's quench, last relaxed in r²SCAN+rVV10 by our DFT code.", "cubic_cell_side_angstrom": 13.575, "positions_angstrom": {"As": [[2.76, 11.05, 4.9], [2.99, 7.22, 12.93], [12.24, 5.62, 4.24], [13.4, 9.13, 11.36], [3.89, 11.8, 7.02], [9.88, 7.13, 0.17], [1.66, 3.95, 2.85], [0.63, 11.43, 11.81], [9.4, 3.89, 13.0], [4.87, 11.84, 3.75], [11.22, 12.26, 2.21], [5.79, 6.45, 7.94], [0.7, 9.87, 1.73], [5.58, 5.95, 4.02], [6.42, 6.53, 11.84], [8.67, 7.41, 11.43], [0.63, 6.22, 2.77], [1.52, 5.14, 12.78], [6.03, 12.51, 5.84], [5.88, 2.82, 12.57], [13.21, 6.1, 0.52], [8.19, 1.9, 12.09], [3.94, 8.84, 4.84], [7.85, 7.43, 1.61], [4.5, 9.37, 7.2], [2.89, 3.81, 0.74], [4.57, 12.89, 0.1], [8.4, 1.23, 0.95], [2.43, 11.9, 10.1], [0.71, 9.8, 7.43], [2.53, 13.32, 1.46], [13.33, 13.51, 8.08]], "Ge": [[3.32, 6.07, 7.71], [7.2, 5.12, 2.35], [7.09, 9.89, 13.49], [8.96, 3.91, 3.7], [6.58, 5.0, 6.07], [11.22, 13.45, 6.78], [3.83, 0.47, 3.44], [6.69, 10.25, 6.55], [12.61, 12.46, 10.26], [3.78, 3.09, 6.0], [5.97, 1.23, 0.83], [13.5, 1.53, 3.5], [1.59, 1.76, 0.4], [6.2, 4.91, 9.86], [10.59, 2.1, 9.98], [9.08, 12.49, 10.07], [1.52, 8.8, 9.65], [7.1, 4.72, 13.43], [9.65, 5.21, 10.95], [9.09, 12.41, 0.44], [3.6, 0.05, 11.45], [11.85, 9.94, 1.89], [8.33, 7.94, 8.77], [13.49, 12.38, 1.0], [4.21, 3.35, 10.54], [11.65, 3.53, 6.9], [0.8, 8.27, 13.47], [11.74, 9.85, 7.7], [5.25, 8.5, 2.23], [8.72, 9.06, 3.2], [12.45, 5.85, 8.24], [3.39, 4.88, 4.3], [11.29, 1.71, 5.03], [2.51, 6.96, 5.54]], "Se": [[10.65, 7.71, 7.61], [2.65, 1.05, 5.47], [4.68, 9.8, 0.26], [2.05, 6.5, 9.68], [0.09, 4.16, 5.6], [7.73, 11.11, 2.3], [2.72, 3.73, 8.04], [7.28, 12.08, 12.28], [8.42, 4.26, 9.14], [3.67, 6.75, 1.62], [9.4, 0.72, 8.17], [7.71, 8.49, 5.3], [13.28, 12.54, 3.59], [10.99, 10.71, 9.83], [12.87, 1.86, 1.03], [4.97, 1.11, 9.79], [3.58, 9.84, 10.33], [12.89, 2.2, 8.79], [5.4, 2.19, 2.95], [10.75, 11.22, 6.02], [10.53, 9.42, 13.49], [11.99, 5.35, 10.61], [11.04, 4.28, 2.63], [0.32, 7.97, 5.89], [11.14, 0.2, 11.57], [8.94, 5.19, 5.72], [8.95, 1.6, 4.36], [7.67, 10.33, 8.77], [10.99, 8.56, 3.64], [6.07, 2.7, 6.5], [1.57, 1.34, 11.62]]}}, "density": {"method": "The volume that VASP's r²SCAN+rVV10 gave after the learned potential's quench.", "known_error": "It was about 4% under the measured density in 32 chalcogenide glasses and films.", "g_per_cm3": 4.86}, "thermal_conductivity": {"method": "Calculated by the harmonic theory of Allen and Feldman, in r²SCAN+rVV10 without spin, by our plane-wave PAW DFT code. That relaxed the cell's atoms again at its volume, to 0.003 eV/Å, and found its force constants by perturbation theory, at 300 eV and Γ. They were interpolated to 4×4×4 wavevectors, with the long-ranged forces of the Born charges. A mode's diffusivity sums its couplings to the others by the heat flux, and we gave that sum's delta function a Gaussian's standard deviation of 0.45 meV, which is four spacings of the lower half of the modes. The modes have Bose–Einstein statistics, and the structure is frozen at every temperature. Anharmonicity, the long free paths of sound waves, any electrons' heat and a film's interfaces are left out.", "known_error": "It usually reads low, and it failed its check on changes. For about 35 chalcogenide glasses and films at room temperature, it gave a median of about 0.75 of the measured value, and 0.6 to 1.15 for eight in ten. Most bulk selenides read about 0.7, as did Ge₂Sb₂Te₅, the best-measured film, while one laboratory's films and two Te-rich glasses mostly read high. It followed the changes among bulk Ge–Ga–Se glasses, but among like tellurides it did worse than assuming none. Other temperatures are unchecked, and many such glasses soften or crystallise below 600 K.", "at_300_k_w_per_m_k": 0.198, "along_x_y_and_z_at_300_k_w_per_m_k": [0.176, 0.219, 0.201], "by_temperature_w_per_m_k": {"100 K": 0.175, "150 K": 0.188, "200 K": 0.194, "250 K": 0.197, "300 K": 0.198, "400 K": 0.2, "500 K": 0.201, "600 K": 0.201}}, "dielectric_response": {"method": "Perturbation theory in r²SCAN+rVV10 by our DFT code, on one shifted k-point, with the ions' part from the harmonic modes at Γ. One soft mode can dominate that part in a cell.", "known_error": "These weren't checked against measurements, and defect levels in a quenched cell's gap can inflate them. In 99 chalcogenide cells the electronic constant was a median 6% above that of a method in VASP, and the static one 9%. In this cell, the program warned that the k-points may be too few for this response.", "electronic_dielectric_constant": 16.0, "static_dielectric_constant": 24.2, "mean_born_charges_e": {"As": -0.23, "Ge": 2.08, "Se": -2.05}}, "run_times": ["r²SCAN+rVV10 relaxation, perturbation theory with a field and Allen–Feldman sums in our DFT code (97 atoms): 743 s on 16 vCPUs (AMD EPYC)."]}